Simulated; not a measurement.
{"material": "amorphous Si₆₅Ca₁₉B₁₆ oxynitride with 38% N", "nominal_atomic_percent": {"B": 6.52, "Ca": 7.74, "N": 22.51, "O": 36.73, "Si": 26.49}, "how_its_cells_were_made": "The learned potential PET-MAD-S 1.6 cooled 6 melts of about 100 atoms (starting temperature 3900 to 4400 K) at 110 to 120 K/ps, with its pressure corrected to DFT's, to 45% of their starting temperature, and then to 300 K in a few ps. VASP, in r²SCAN+rVV10 without spin, then relaxed each glass's atoms and volume at 0 K. Springs kept the hot anions from pairing. So fast a quench leaves more disorder than a real glass has, and the composition may really crystallise or unmix.", "caution": "Some of these results are doubtful; see the notes after them.", "cell": "Number 1 of 6. One cell's values scatter about the glass's.", "atoms_in_the_cell": {"B": 6, "Ca": 8, "N": 22, "O": 36, "Si": 26}, "structure": {"method": "A learned potential's quench, last relaxed in r²SCAN+rVV10 by our DFT code.", "cubic_cell_side_angstrom": 10.731, "positions_angstrom": {"B": [[1.24, 2.45, 3.26], [7.4, 10.19, 10.32], [6.08, 0.24, 0.69], [8.2, 0.96, 2.58], [3.47, 8.09, 0.09], [7.83, 1.96, 0.23]], "Ca": [[9.33, 1.88, 5.34], [7.31, 0.56, 7.85], [6.32, 6.85, 0.0], [10.29, 3.57, 0.87], [3.58, 0.48, 2.97], [0.65, 6.96, 1.54], [10.03, 9.9, 9.47], [3.56, 3.35, 5.65]], "N": [[2.47, 2.95, 3.28], [0.6, 8.7, 6.49], [3.18, 9.97, 6.57], [3.3, 4.93, 9.09], [2.28, 5.83, 2.91], [7.8, 4.02, 7.8], [6.93, 5.58, 2.06], [5.06, 3.09, 7.66], [7.01, 0.92, 10.36], [2.41, 7.3, 7.53], [4.82, 0.62, 1.04], [4.72, 1.33, 4.92], [2.83, 8.66, 1.1], [5.99, 4.62, 9.92], [4.15, 7.46, 9.87], [6.87, 9.68, 0.85], [9.1, 10.47, 2.35], [6.22, 7.45, 5.3], [7.52, 1.07, 3.77], [10.31, 5.21, 7.83], [0.03, 1.89, 3.14], [3.7, 2.68, 10.1]], "O": [[8.27, 3.14, 10.35], [9.73, 5.34, 2.11], [1.98, 4.08, 0.91], [3.87, 0.09, 9.2], [2.23, 0.57, 0.47], [4.92, 6.41, 7.51], [1.69, 4.25, 6.09], [7.86, 9.52, 9.28], [8.62, 7.7, 1.72], [4.39, 4.44, 1.94], [1.8, 1.15, 8.03], [1.05, 3.26, 9.46], [1.58, 9.45, 8.83], [7.06, 2.37, 5.9], [9.62, 4.26, 5.7], [0.33, 5.66, 10.49], [10.65, 2.58, 7.21], [4.03, 5.79, 5.06], [8.23, 1.93, 1.55], [1.29, 10.26, 2.62], [4.61, 7.37, 3.11], [6.19, 4.79, 5.83], [8.5, 5.74, 9.73], [8.22, 6.5, 6.69], [10.2, 1.3, 9.57], [8.75, 8.74, 5.47], [6.95, 8.85, 3.28], [4.66, 9.58, 4.38], [5.99, 3.31, 3.6], [2.56, 7.92, 4.68], [5.93, 10.26, 6.69], [10.51, 10.55, 4.7], [0.28, 9.17, 0.55], [8.53, 6.55, 4.1], [9.43, 10.73, 7.03], [10.44, 7.61, 8.9]], "Si": [[2.77, 4.36, 2.32], [10.0, 9.65, 5.98], [4.7, 10.54, 5.76], [3.29, 6.7, 3.86], [8.85, 5.05, 6.95], [4.71, 3.8, 9.16], [2.68, 10.53, 8.14], [2.31, 8.49, 6.15], [2.44, 3.84, 10.07], [7.97, 9.18, 2.07], [5.87, 4.45, 2.5], [6.27, 1.89, 4.48], [10.11, 6.01, 9.29], [7.55, 4.36, 9.47], [0.28, 4.13, 6.71], [5.34, 6.16, 5.98], [6.43, 3.56, 6.89], [5.6, 8.33, 3.98], [10.59, 0.16, 3.1], [8.44, 6.18, 2.52], [0.51, 1.97, 8.61], [3.72, 1.04, 10.56], [1.0, 8.09, 8.04], [3.63, 6.53, 8.54], [1.64, 9.83, 1.02], [7.94, 7.37, 5.35]]}}, "density": {"method": "The volume that VASP's r²SCAN+rVV10 gave after the learned potential's quench.", "known_error": "It was 4% from the measured density (root mean square) in 45 oxide glasses and dense films.", "g_per_cm3": 2.69}, "thermal_conductivity": {"method": "Calculated by the harmonic theory of Allen and Feldman, in r²SCAN+rVV10 without spin, by our plane-wave PAW DFT code. That relaxed the cell's atoms again at its volume, to 0.003 eV/Å, and found its force constants by perturbation theory, at 500 eV and Γ. They were interpolated to 4×4×4 wavevectors, with the long-ranged forces of the Born charges. A mode's diffusivity sums its couplings to the others by the heat flux, and we gave that sum's delta function a Gaussian's standard deviation of 1.6 meV, which is four spacings of the lower half of the modes. The modes have Bose–Einstein statistics, and the structure is frozen at every temperature. Anharmonicity, the long free paths of sound waves, any electrons' heat and a film's interfaces are left out.", "known_error": "It usually reads low, and it failed its check on films. For about 55 bulk oxide glasses at room temperature, it gave a median 0.8 of the measured value, and 0.65 to 1.1 for eight in ten. About a quarter of those were measured as diffusivities, which we multiplied by our own heat capacities. For 19 oxide and nitride films the median was 0.8 too, but that range was 0.5 to 1.6, and it predicted the changes between one laboratory's films no better than assuming none. In–Zn and In–Ga–Zn oxides read 0.45 to 0.75, and no oxide of Hf or Zr could be checked. Other temperatures are nearly unchecked, and the cold values can be much lower still, as Si₃N₄'s was at 100 K.", "at_300_k_w_per_m_k": 0.919, "along_x_y_and_z_at_300_k_w_per_m_k": [0.896, 0.96, 0.901], "by_temperature_w_per_m_k": {"100 K": 0.432, "150 K": 0.619, "200 K": 0.752, "250 K": 0.848, "300 K": 0.919, "400 K": 1.02, "500 K": 1.08, "600 K": 1.11}}, "dielectric_response": {"method": "Perturbation theory in r²SCAN+rVV10 by our DFT code, on a shifted 2×2×2 mesh, with the ions' part from the harmonic modes at Γ. One soft mode can dominate that part in a cell.", "known_error": "These weren't themselves checked against measurements. In 356 oxide cells both constants were a median 2% above those of a method in VASP, whose static constant erred by about 25% against measured oxides. That one was 1.6 to 1.8 times too high for five of nine films with much La or Zr, and only 0.4 to 0.6 of the four highest measured constants, those of Nb₂O₅, SrTa₂O₆, LaLuO₃ and a bismuth borate.", "electronic_dielectric_constant": 3.0, "static_dielectric_constant": 7.42, "mean_born_charges_e": {"B": 1.8, "Ca": 2.42, "N": -2.14, "O": -1.85, "Si": 3.21}}, "notes_on_the_results": {"caution": ["In this cell, as last relaxed in r²SCAN+rVV10 by our DFT code, boron has only two neighbours within 2 Å at 2 of 6 sites. The learned potential's fast quench often leaves such atoms, which a real glass needn't have. In r²SCAN+rVV10, cells with them typically have a harmonic mode at 1,800 to 2,100 cm⁻¹, which cells without them lack."]}, "run_times": ["r²SCAN+rVV10 relaxation, perturbation theory with a field and Allen–Feldman sums in our DFT code (98 atoms): 371 s on 16 vCPUs (AMD EPYC)."]}